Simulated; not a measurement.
{"formula": "RhPtSb6", "space_group": "C2/m", "property": "relaxed structure and formation energy", "method": {"name": "r²SCAN+rVV10", "program": "dft"}, "notes": ["A learned potential took the relaxation's first steps, and DFT finished it. No distortion of lower symmetry was looked for, except any that an order of spins or orbitals brings, so the crystal may be unstable against one.", "The values with spin–orbit coupling rest on a further run, with no atom moved. All the others leave it out.", "The hull is built from a list of measured and predicted phases of these elements, in the same method. Most of those were relaxed by a learned potential and then loosely by DFT, which in a few left the potential's cell as it was.", "In our tests the cohesive energies of 22 transition metals missed by 0.4 eV per atom on average, and a compound carries its elements' errors in proportion.", "The states at the Fermi level are averaged over about 0.1 eV.", "A label such as Sb1 counts that element's sites, in the structure's order.", "The formation energy is relative to fcc Rh, fcc Pt and rhombohedral Sb.", "Our list of phases has no other structure of this formula, so none was compared."], "structure": {"cell": {"a": 13.237, "b": 9.375, "c": 9.369, "beta": 134.94}, "sites": [["Rh", "4e", 0.25, 0.25, 0], ["Pt", "4f", 0.25, 0.25, 0.5], ["Sb", "4i", 0.1544, 0, 0.3072], ["Sb", "4i", 0.1629, 0, 0.0086], ["Sb", "8j", 0.0034, 0.3463, 0.8448], ["Sb", "8j", 0.1536, 0.1587, 0.6571]], "relaxed_in": "r²SCAN+rVV10", "before_relaxation": {"source": "a calculated one from the Alexandria database", "space_group": "C2/m", "cell": {"a": 13.378, "b": 9.471, "c": 9.468, "beta": 134.93}, "sites": [["Rh", "4e", 0.25, 0.25, 0], ["Pt", "4f", 0.25, 0.25, 0.5], ["Sb", "4i", 0.154, 0, 0.3069], ["Sb", "4i", 0.162, 0, 0.0061], ["Sb", "8j", 0.0035, 0.3455, 0.8456], ["Sb", "8j", 0.1545, 0.158, 0.6579]]}}, "values": {"formation_energy_eV_per_atom": -0.358, "energy_above_hull_meV_per_atom": 58, "cohesive_energy_eV_per_atom": 3.95, "band_gap_eV": 0.0, "states_at_fermi_level_per_eV_per_atom": 0.51, "unenhanced_sommerfeld_coefficient_mJ_per_K2_per_mol_of_atoms": 1.21, "density_g_per_cm3": 8.3, "volume_Å3_per_atom": 25.72, "magnetic_order": "none", "formation_energy_with_spin_orbit_eV_per_atom": -0.349, "band_gap_with_spin_orbit_eV": 0.0, "states_at_fermi_level_with_spin_orbit_per_eV_per_atom": 0.53, "dimensions_of_bonding": 3, "is_polar": false, "nearest_neighbours_Å": {"Rh–Sb": 2.62, "Pt–Sb": 2.67}, "neighbours": {"Rh": "6 Sb (2 at 2.62, 2 at 2.63 and 2 at 2.64 Å) [octahedron, angles 84 to 96°]", "Pt": "6 Sb (2 at 2.67 and 4 at 2.68 Å) [octahedron, angles 84 to 96°]", "Sb1": "2 Pt at 2.67 Å and 2 Sb at 2.88 and 2.97 Å", "Sb2": "2 Rh at 2.64 Å and 2 Sb at 2.88 and 2.97 Å", "Sb3": "1 Rh at 2.62 Å, 1 Pt at 2.68 Å and 2 Sb at 2.88 and 2.97 Å", "Sb4": "1 Rh at 2.63 Å, 1 Pt at 2.68 Å and 2 Sb at 2.88 and 2.98 Å"}, "lowest_mixture_of_other_formulas": [{"formula": "RhSb3", "space_group": "Im-3", "share_of_atoms": 0.5, "formation_energy_eV_per_atom": -0.436, "structure_is_from": "the Materials Project"}, {"formula": "PtSb2", "space_group": "Pa-3", "share_of_atoms": 0.375, "formation_energy_eV_per_atom": -0.53, "structure_is_from": "the Materials Project"}, {"formula": "Sb", "share_of_atoms": 0.125}], "energy_above_that_mixture_meV_per_atom": 58}, "notes_on_the_results": {"notes": ["No lower state came from starting with parallel or opposed spins."], "on_the_method": {"known_error": "On compounds with a large volume per atom in our tests, it missed measured formation enthalpies by 0.06 eV per atom and volumes by 1.7% on average. Its competing phases and elements may have used any of our builds. Put on one zero, their energies agreed within 0.13 meV per atom in nine of ten, but about one magnetic run in fifty ended in another state."}}, "run_times": {"relaxation_and_ground_state": ["The learned potential PET-MAD, first guess at the structure, which DFT may not use (16 atoms): 12 s on 4 vCPUs (AMD EPYC).", "r²SCAN+rVV10 single point, 13 runs: from 8 s (16 atoms, 105 k-points, light settings) to 78 s (32 atoms, 48 k-points, spin-polarised, light settings) on 16 vCPUs, summing to 5.0 min.", "r²SCAN+rVV10 relaxation (16 atoms, 105 k-points, 5 steps): 17 s on 16 vCPUs (AMD EPYC).", "r²SCAN+rVV10 single point with band energies (16 atoms, 105 k-points, bands at 171 k-points): 34 s on 16 vCPUs (AMD EPYC).", "r²SCAN+rVV10 single point with density of states (16 atoms, 45 k-points, 360-point k-mesh for the density of states): 17 s on 16 vCPUs (AMD EPYC).", "r²SCAN+rVV10+SOC single point with density of states (16 atoms, 45 k-points, 360-point k-mesh for the density of states): 59 s on 16 vCPUs (AMD EPYC).", "Together these used 1.9 vCPU-hours."]}}